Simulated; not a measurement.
{"formula": "Ba2CaPd3O6", "space_group": "Fmmm", "property": "point defect", "of": {"defect": "Co on Pd's site", "site": ["Pd", "8g", 0.3257, 0, 0]}, "method": {"name": "r²SCAN supercell at one k-point, searched from several starting structures in PBEsol, relaxed in VASP, given its energies by single points in our DFT code, corrected for its size, and set against HSE06's band edges", "program": "VASP 6.6.1 for the supercells' structures, with our DFT code for their energies, our DFT code for the band edges and the permittivity, our DFT code for the search for higher spins, and pydefect 0.10.1 for the correction", "known_error": "Twenty-nine levels of Ti to Cu, nearly all in tetrahedral semiconductors, were 0.2 eV from measured ones on average, but both in gaps of over 3.5 eV were 0.8 too high; formation energies were 0.5 eV off for Schottky and Frenkel pairs, nearly all in halides, and a like calculation of neutral oxygen vacancies was 0.8 eV off. All those tests but the oxygen vacancies' had VASP's energies for the supercells, and not our DFT code's. For those energies the cells weren't relaxed again in our DFT code, which would usually change the energies only slightly. A capture's relaxation and emission peak are more sensitive to that."}, "notes": ["The remaining notes are on the crystal's structure and ground state.", "In our tests on compounds of Rh, Ir, Pd, Pt or Au with oxygen or a halogen, the gap in r²SCAN was typically 30 to 50% narrower than HSE06's, which may itself be too wide."], "caution": "Some of these results are doubtful; see the notes after them.", "structure": {"cell": {"a": 8.768, "b": 11.472, "c": 15.015}, "sites": [["Ba", "8f", 0.25, 0.25, 0.25], ["Ba", "8h", 0, 0.2319, 0], ["Ca", "8i", 0, 0, 0.3291], ["Pd", "8g", 0.3257, 0, 0], ["Pd", "16n", 0.1584, 0, 0.1516], ["O", "16m", 0, 0.1175, 0.1947], ["O", "32p", 0.1875, 0.1171, 0.3986]], "relaxed_in": "r²SCAN", "starting_structure": "a measured one from the Crystallography Open Database"}, "values": {"host_band_gap_eV": 3.06, "stable_charges": [1, 0, -1], "further_charges_may_be_stable": true, "transition_levels": [{"charges": "+1/0", "above_valence_band_eV": 1.46, "below_conduction_band_eV": 1.6}, {"charges": "0/-1", "above_valence_band_eV": 2.35, "below_conduction_band_eV": 0.71}], "formation_energy_with_fermi_level_at_valence_band_top_eV": {"+1": -0.93, "0": 0.53, "-1": 2.88}, "formation_energy_with_fermi_level_in_mid_gap_eV": 0.53, "growth_for_these_energies": {"favours_the_defect": "most", "chemical_potentials_from_elements_at_0_K_eV": {"Co": -1.4, "Pd": 0.0}, "in_equilibrium_with": ["elemental Pd", "solid Ba₃CaPdO₆ (structure by analogy)", "solid CaO from the Materials Project", "solid BaCoO₃ from the Materials Project"]}, "unpaired_electrons": {"+1": 2, "0": null, "-1": 2}, "capture_of_a_carrier": {"charge_before": 1, "captures": "electron", "zero_phonon_line_eV": 1.6, "relaxation_energy_eV": 0.9, "mean_phonon_energy_meV": 40, "huang_rhys_factor": 22.5, "classical_barrier_to_nonradiative_capture_eV": 0.14, "emission_peak_if_radiative_eV": 0.7, "emission_width_at_300_K_eV": 0.55}}, "ground_state": {"method": "r²SCAN", "program": "our DFT code", "energy_above_hull_meV_per_atom": 0, "magnetic_order": "none"}, "notes_on_the_results": {"notes": ["Charges from +3 to −1 were calculated, in a supercell of 96 atoms whose images lie 11.5 Å apart. There, at one mean-value k-point, away from Γ, VASP relaxed 26 defect structures with PBEsol, and then, with r²SCAN, the best at each charge that the defect held. A relaxation stops, often at its first step in the second functional, once it is predicted to gain under 4 meV more in the first or 8 meV in the second, and that gain is counted. One that runs out of steps may have up to 50 meV left. The size correction (after Kumagai and Oba) uses a static permittivity of 12 to 67 by axis. Of two sites it is on the one that is lowest at a charge of +1, by 0.13 eV in PBEsol. Its other charges were started only there, and on another site its levels may differ.", "Aligned by the mean electrostatic potential, HSE06's valence-band top lies 0.81 eV below r²SCAN's, and its conduction-band bottom 0.57 eV above r²SCAN's, whose gap is 1.68 eV with the supercell's settings. Unless it is said below, a deep level stays put while those edges move, so its depth changes by that edge's shift.", "The formation energies and levels are from single points in our DFT code with r²SCAN, at the same k-point, on the structures that VASP relaxed: the perfect cell's and the defect's at charges of +3, +1, 0 and −1. The elements' energies are our DFT code's too, as the chemical potentials are. The structures, the spins, the orbitals that decide which states count and the relaxation that follows a capture are VASP's. So are r²SCAN's own gap and band edges above, and the energy by which the perfect crystal traps a carrier, which therefore compares only roughly with the energies here.", "At a charge of +1, with two unpaired electrons and 83% of the atoms' spin on one Co, it has 4 O at 1.86 Å, where Pd had 4 O at 2.03 Å. At a charge of 0, with one unpaired electron and 93% of the atoms' spin on one Co, it has 4 O at 1.89 Å, where Pd had 4 O at 2.03 Å. At a charge of −1, with two unpaired electrons and 79% of the atoms' spin on one Co and one Pd, it has 4 O at 1.89 to 1.94 Å, where Pd had 4 O at 2.03 Å.", "Where a closed shell's last filled and first empty orbitals lay close in energy and were at least partly localised, our DFT code relaxed it in r²SCAN both without spin and as a triplet. For the charge of −1, where they lay 0.24 eV apart, the triplet was then relaxed in VASP too, and there it lies 0.21 eV lower than the closed shell, and so takes its place. No state with opposed spins and no net moment was sought.", "At a charge of +1 the defect can capture an electron from the conduction-band bottom, which frees 1.60 eV. The atoms then move, by 2.5 amu^½ Å in mass-weighted distance, and give 0.90 eV to phonons, so the emission peaks at 0.70 eV. Of that relaxation, 0.26 eV is the correction for the cell's size, mostly for the ions' polarisation beyond it. The motion and its forces are only those within the cell. By the forces that set off that motion, the phonons' mean energy is 40 meV, and so the Huang–Rhys factor is 23. That makes the band 0.45 eV wide at half its height in the cold, and 0.55 eV at 300 K. The two states' parabolas cross 0.14 eV up, which is the classical barrier to capture without light. Any error in HSE06's gap passes into these energies. Stiff modes rule the phonons' mean energy, so the Huang–Rhys factor is a lower bound. This isn't the light of a transition within Co's own d or f shells, which wasn't calculated. The electron is taken from its band's edge, though by this method it first traps itself in this crystal, by 0.82 eV, which would lower the zero-phonon line by as much. In our tests in GaN, this method's emission peaks were 0.15 to 0.9 eV too low.", "Where Co has a partly filled d or f shell, its levels are less sure, since r²SCAN misplaces such a shell. The spin isn't settled, since with three unpaired electrons the charge of 0 lies only about 0.02 eV higher than with one.", "This method gives each carrier all of its band edge's move from r²SCAN to HSE06, or none of it, though a carrier may really take a part. Carriers that several atoms near the defect share are given none, which may leave the calculated state too low at a charge of +1. Carriers in a wide orbital are given all of it, which raises the calculated state by 3.2 eV at a charge of +3, and may be too much. So the energy at a charge of +3 turns on that, and isn't settled.", "These numbers aren't settled, and are only for information. With the Fermi level at the valence-band top, the formation energy came out at 2.11 eV at a charge of +3.", "O₂ is taken as no richer than at 1000 K and 1 bar, and all else is at 0 K. With the Fermi level less than 0.93 eV above the valence-band top, or less than 0.19 eV below the conduction-band bottom, its energy is below zero, so it would form until it had pushed the Fermi level back.", "By this method, the last electron at a charge of −1 is bound hardly more deeply, if at all, than one that traps itself in the perfect crystal, which gains 0.82 eV with its self-interaction avoided. So it may belong or pass to the host, and that charge may not be stable. Only the nearest neighbours are listed, so longer bonds may be left out. In such a compound of Pd, HSE06's gap may be too wide as well as too narrow, and the levels' depths err with it. The edges' error also passes into the formation energies of charged states, and of those with a shallow or localised carrier."]}, "run_times": {"this_property": ["Our DFT code, r²SCAN single point (24 atoms, 32 k-points): 20 s on 4 vCPUs (Intel Xeon).", "Our DFT code, HSE06 single point with band energies (24 atoms, 32 k-points, bands at 5 k-points): 2.7 min on 16 vCPUs (AMD EPYC).", "Our DFT code, r²SCAN single point with band energies (24 atoms, 63 k-points, bands at 4 k-points): 27 s on 4 vCPUs (Intel Xeon).", "Our DFT code, r²SCAN DFPT Γ-point phonons, permittivity and Born charges with their ground state (24 atoms, 45 k-points, further k-points of its own for the field's response): 1.9 min on 16 vCPUs (AMD EPYC).", "Our DFT code, r²SCAN DFPT Γ-point phonons with their ground state (24 atoms, 189 k-points): 3.7 min on 16 vCPUs (AMD EPYC).", "pydefect, finite-size charge corrections, 29 runs: 2 to 6 s each on 4 vCPUs, summing to 75 s.", "Our DFT code, r²SCAN relaxation of a supercell's atoms, to compare its spins (96 atoms, 1 k-point, 3 steps): 5.8 min on 4 vCPUs (Intel Xeon).", "Our DFT code, r²SCAN relaxation of a supercell's atoms, to compare its spins (96 atoms, 1 k-point, spin-polarised, 8 steps): 14 min on 16 vCPUs (Intel Xeon).", "Our DFT code, r²SCAN single point, 5 runs (96 atoms, 1 k-point): from 1.9 min to 8.7 min (spin-polarised) on 4 vCPUs (Intel Xeon), summing to 26 min.", "Its runs, timed or not, include those on the perfect crystal, and any on an element, but not those behind its hull of competing phases."]}}